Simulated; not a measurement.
{"series": "Ions by the loss of Cl from AlCl(NH2)ₙ, in the gas", "what_changes": "the number of NH2 ligands, n", "about": "These values are gathered from the members' own records, and the series may have further members that aren't given here. A pair of members is compared in the methods that have both. The methods disagree on it if two put it in opposite orders, each by more than any stated margin, and it's otherwise too close to tell if one is within that margin. Signs are counted likewise. A percentage is null where the mean size is within the margin. Agreement between methods doesn't show that they're right.", "quantities": [{"quantity": "the threshold at 0 K of dissociative attachment, with the electron on what is lost, in eV", "methods_and_checks": ["A threshold is the least energy that an electron has to bring for the parts at rest, with no barrier or resonance calculated, and a negative one means that the step gives out energy. Single points in PySCF, in a triple-zeta basis with diffuse functions (quadruple zeta for CCSD(T)), on ωB97X-D3(BJ) structures, with a shared spin–orbit shift and, unless the value is vertical, zero-point energy. A member may never have been made. Each ion has the lowest form that any start reached. Other isomers weren't searched for, and may lie lower. Thresholds of attachment aren't checked against measurements."], "members": [{"member": "e⁻ + AlCl → Al + Cl⁻", "ωB97M-V": 1.72, "PBE0-D3(BJ)": 1.58, "r²SCAN-D4": 1.57, "B2GP-PLYP-D3(BJ)": 1.64, "CCSD(T)": 1.65}, {"member": "e⁻ + AlCl(NH2) → Al(NH2) + Cl⁻", "ωB97M-V": -0.42, "PBE0-D3(BJ)": -0.1, "r²SCAN-D4": 0.06, "B2GP-PLYP-D3(BJ)": -0.19, "CCSD(T)": -0.26}, {"member": "e⁻ + AlCl(NH2)2 → Al(NH2)2 + Cl⁻", "ωB97M-V": 1.78, "PBE0-D3(BJ)": 1.59, "r²SCAN-D4": 1.59, "B2GP-PLYP-D3(BJ)": 1.68, "CCSD(T)": 1.72}], "agreement": {"margin": 0.05, "all methods": {"on_each_member's_sign": {"agree": 2, "disagree": 1}, "on_each_pair's_order": {"agree": 2, "disagree": 0, "too_close_to_tell": 1}}, "PBE0-D3(BJ) against ωB97M-V": {"on_each_member's_sign": {"agree": 3, "disagree": 0}, "on_each_pair's_order": {"agree": 2, "disagree": 0, "too_close_to_tell": 1}, "mean_difference": -0.00333, "mean_absolute_difference_as_percent_of_the_mean_size": 16.6, "mean_absolute_difference_in_changes_between_members_as_percent_of_their_mean_size": 23.2}, "r²SCAN-D4 against ωB97M-V": {"on_each_member's_sign": {"agree": 2, "disagree": 1}, "on_each_pair's_order": {"agree": 2, "disagree": 0, "too_close_to_tell": 1}, "mean_difference": 0.0467, "mean_absolute_difference_as_percent_of_the_mean_size": 20.9, "mean_absolute_difference_in_changes_between_members_as_percent_of_their_mean_size": 30.5}, "B2GP-PLYP-D3(BJ) against ωB97M-V": {"on_each_member's_sign": {"agree": 3, "disagree": 0}, "on_each_pair's_order": {"agree": 2, "disagree": 0, "too_close_to_tell": 1}, "mean_difference": 0.0167, "mean_absolute_difference_as_percent_of_the_mean_size": 10.5, "mean_absolute_difference_in_changes_between_members_as_percent_of_their_mean_size": 15.0}, "CCSD(T) against ωB97M-V": {"on_each_member's_sign": {"agree": 3, "disagree": 0}, "on_each_pair's_order": {"agree": 3, "disagree": 0}, "mean_difference": 0.01, "mean_absolute_difference_as_percent_of_the_mean_size": 7.4, "mean_absolute_difference_in_changes_between_members_as_percent_of_their_mean_size": 10.5}}}, {"quantity": "the threshold at 0 K of dissociative ionisation, in eV", "methods_and_checks": ["A threshold is the least energy that an electron has to bring for the parts at rest, with no barrier or resonance calculated, and a negative one means that the step gives out energy. Single points in PySCF, in a triple-zeta basis with diffuse functions (quadruple zeta for CCSD(T)), on ωB97X-D3(BJ) structures, with a shared spin–orbit shift and, unless the value is vertical, zero-point energy. A member may never have been made. Each ion has the lowest form that any start reached. Other isomers weren't searched for, and may lie lower. The check that follows covers only the members that are marked as within it. On 16 measured thresholds of dissociative ionisation (of halomethanes, three hydrides and three carbonyls), ωB97M-V is off by a mean of 0.25 eV (2.1%), which passes the limit of 3% that was set beforehand, as do its trends."], "members": [{"member": "e⁻ + AlCl → Al⁺ + Cl + 2 e⁻", "ωB97M-V": 10.96, "PBE0-D3(BJ)": 11.19, "r²SCAN-D4": 11.31, "B2GP-PLYP-D3(BJ)": 11.03, "CCSD(T)": 11.14}, {"member": "e⁻ + AlCl(NH2) → Al(NH2)⁺ + Cl + 2 e⁻", "ωB97M-V": 11.65, "PBE0-D3(BJ)": 11.76, "r²SCAN-D4": 11.83, "B2GP-PLYP-D3(BJ)": 11.66, "CCSD(T)": 11.74}, {"member": "e⁻ + AlCl(NH2)2 → Al(NH2)2⁺ + Cl + 2 e⁻", "ωB97M-V": 11.83, "PBE0-D3(BJ)": 11.83, "r²SCAN-D4": 11.93, "B2GP-PLYP-D3(BJ)": 11.8, "CCSD(T)": 11.89}], "agreement": {"margin": 0.05, "all methods": {"on_each_member's_sign": {"agree": 3, "disagree": 0}, "on_each_pair's_order": {"agree": 3, "disagree": 0}}, "PBE0-D3(BJ) against ωB97M-V": {"on_each_member's_sign": {"agree": 3, "disagree": 0}, "on_each_pair's_order": {"agree": 3, "disagree": 0}, "mean_difference": 0.113, "mean_absolute_difference_as_percent_of_the_mean_size": 1.0, "mean_absolute_difference_in_changes_between_members_as_percent_of_their_mean_size": 26.4}, "r²SCAN-D4 against ωB97M-V": {"on_each_member's_sign": {"agree": 3, "disagree": 0}, "on_each_pair's_order": {"agree": 3, "disagree": 0}, "mean_difference": 0.21, "mean_absolute_difference_as_percent_of_the_mean_size": 1.8, "mean_absolute_difference_in_changes_between_members_as_percent_of_their_mean_size": 28.7}, "B2GP-PLYP-D3(BJ) against ωB97M-V": {"on_each_member's_sign": {"agree": 3, "disagree": 0}, "on_each_pair's_order": {"agree": 3, "disagree": 0}, "mean_difference": 0.0167, "mean_absolute_difference_as_percent_of_the_mean_size": 0.3, "mean_absolute_difference_in_changes_between_members_as_percent_of_their_mean_size": 11.5}, "CCSD(T) against ωB97M-V": {"on_each_member's_sign": {"agree": 3, "disagree": 0}, "on_each_pair's_order": {"agree": 3, "disagree": 0}, "mean_difference": 0.11, "mean_absolute_difference_as_percent_of_the_mean_size": 1.0, "mean_absolute_difference_in_changes_between_members_as_percent_of_their_mean_size": 13.8}}}, {"quantity": "the threshold at 0 K of dissociative attachment, with the electron on what remains, in eV", "methods_and_checks": ["A threshold is the least energy that an electron has to bring for the parts at rest, with no barrier or resonance calculated, and a negative one means that the step gives out energy. Single points in PySCF, in a triple-zeta basis with diffuse functions (quadruple zeta for CCSD(T)), on ωB97X-D3(BJ) structures, with a shared spin–orbit shift and, unless the value is vertical, zero-point energy. A member may never have been made. Each ion has the lowest form that any start reached. Other isomers weren't searched for, and may lie lower. Thresholds of attachment aren't checked against measurements."], "members": [{"member": "e⁻ + AlCl → Al⁻ + Cl", "ωB97M-V": 4.98, "PBE0-D3(BJ)": 4.6, "r²SCAN-D4": 4.56, "B2GP-PLYP-D3(BJ)": 4.85, "CCSD(T)": 4.74}, {"member": "e⁻ + AlCl(NH2)2 → Al(NH2)2⁻ + Cl", "ωB97M-V": 4.24, "PBE0-D3(BJ)": 4.17, "r²SCAN-D4": 4.29, "B2GP-PLYP-D3(BJ)": 4.24, "CCSD(T)": 4.15}], "agreement": {"margin": 0.05, "all methods": {"on_each_member's_sign": {"agree": 2, "disagree": 0}, "on_each_pair's_order": {"agree": 1, "disagree": 0}}, "PBE0-D3(BJ) against ωB97M-V": {"on_each_member's_sign": {"agree": 2, "disagree": 0}, "on_each_pair's_order": {"agree": 1, "disagree": 0}, "mean_difference": -0.225, "mean_absolute_difference_as_percent_of_the_mean_size": 4.9, "mean_absolute_difference_in_changes_between_members_as_percent_of_their_mean_size": 41.9}, "r²SCAN-D4 against ωB97M-V": {"on_each_member's_sign": {"agree": 2, "disagree": 0}, "on_each_pair's_order": {"agree": 1, "disagree": 0}, "mean_difference": -0.185, "mean_absolute_difference_as_percent_of_the_mean_size": 5.1, "mean_absolute_difference_in_changes_between_members_as_percent_of_their_mean_size": 63.5}, "B2GP-PLYP-D3(BJ) against ωB97M-V": {"on_each_member's_sign": {"agree": 2, "disagree": 0}, "on_each_pair's_order": {"agree": 1, "disagree": 0}, "mean_difference": -0.065, "mean_absolute_difference_as_percent_of_the_mean_size": 1.4, "mean_absolute_difference_in_changes_between_members_as_percent_of_their_mean_size": 17.6}, "CCSD(T) against ωB97M-V": {"on_each_member's_sign": {"agree": 2, "disagree": 0}, "on_each_pair's_order": {"agree": 1, "disagree": 0}, "mean_difference": -0.165, "mean_absolute_difference_as_percent_of_the_mean_size": 3.6, "mean_absolute_difference_in_changes_between_members_as_percent_of_their_mean_size": 20.3}}}]}